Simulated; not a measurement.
{"formula": "ScPSe4", "space_group": "C2/m", "property": "effective masses", "method": {"name": "r²SCAN+rVV10 without spin–orbit coupling or phonons, as the bare bands' conductivity masses, averaged over each edge's carriers at 300 K", "program": "The DFT code and BoltzTraP2 26.3.1", "known_error": "In our tests against HSE06 with spin–orbit coupling, r²SCAN's mean masses were 8% off for the electrons of 12 semiconductors and 13% off for the holes of nine, which were mostly too light."}, "notes": ["The layers lie in the ab plane.", "A carrier's mass is the harmonic mean over directions.", "The distance to the next band is the least at one k-point, among the states within 0.1 eV of the edge.", "Coordinates of k are in the reciprocal axes of the conventional cell."], "caution": "The crystal's structure or ground state is in some doubt; see the notes after the results.", "values": {"electron_mass_mₑ": 0.72, "electron_masses_by_direction_mₑ": {"at 5° from the normal to the bc plane": 0.5, "along b": 0.52, "at 5° from c": 3.9}, "electron_mass_within_layers_mₑ": 0.51, "electron_density_of_states_mass_mₑ": 0.96, "effective_density_of_conduction_states_at_300_K_per_cm3": 2.4e+19, "conduction_bottom_at": "zone-boundary point k = (0, 0, 0.5)", "distance_to_the_next_conduction_band_eV": 0.13, "hole_mass_mₑ": 1.6, "hole_masses_by_direction_mₑ": {"at 17° from the normal to the bc plane": 0.76, "along b": 2.8, "at 17° from c": 5.5}, "hole_mass_within_layers_mₑ": 1.3, "hole_density_of_states_mass_mₑ": 3.1, "effective_density_of_valence_states_at_300_K_per_cm3": 1.3e+20, "valence_top_at": "Γ", "distance_to_the_next_valence_band_eV": 0.2}, "structure": {"cell": {"a": 11.754, "b": 7.956, "c": 6.62, "beta": 91.26}, "sites": [["Sc", "4g", 0, 0.2467, 0], ["P", "4i", 0.1996, 0, 0.8262], ["Se", "4i", 0.1424, 0, 0.1448], ["Se", "4i", 0.3922, 0, 0.785], ["Se", "8j", 0.1308, 0.2254, 0.6799]], "relaxed_in": "r²SCAN+rVV10", "starting_structure": "a calculated one from the Open Quantum Materials Database"}, "ground_state": {"method": "r²SCAN+rVV10", "program": "dft", "energy_above_hull_meV_per_atom": 0, "magnetic_order": "none"}, "notes_on_the_results": {"notes": ["The remaining notes are on the crystal's structure and ground state.", "At its size, the gap in r²SCAN+rVV10 is typically 20 to 40% too narrow, by our tests, and can be under half the real one."]}, "run_times": {"this_property": ["r²SCAN+rVV10 single point with band energies, 5 runs (12 atoms, 30 k-points): from 8 s (bands at 55 k-points) to 27 s (bands at 284 k-points) on 16 vCPUs (AMD EPYC), summing to 99 s.", "r²SCAN+rVV10 single point with band energies, 2 runs (12 atoms, 30 k-points): 9 s (bands at 1 k-point) and 12 s (bands at 15 k-points) on 4 vCPUs (AMD EPYC).", "BoltzTraP2, band interpolation and Boltzmann transport (12 atoms, 6 bands, 580 irreducible k-points): 30 s on 4 vCPUs (AMD EPYC).", "Together these used 30 vCPU-minutes."]}}